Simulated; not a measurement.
{"formula": "FePSe", "space_group": "Pmn2_1", "property": "magnetocrystalline anisotropy and orbital moments", "method": {"name": "r²SCAN with spin–orbit coupling, in the projected form, by second variation, summed by tetrahedra, without the spins' canting", "program": "dft", "known_error": "On 20 ferromagnetic metals in our tests, given their measured structures and orders, it had the measured easy direction for 16 and the anisotropy constant within a factor of two for 10, but another order can reverse its sign. r²SCAN has no unique form for spins that can tilt. On 60 random magnets with small cells, in the DFT code but with smearing, older PAW data and coarser k-meshes, the spin–orbit part in its multicollinear form, which we trust less, differed from the projected form's by a median of 21%, and had the other sign for 6."}, "notes": ["The anisotropy is for 0 K, and includes the dipolar energy. We haven't tested the orbital moments against measurements.", "The remaining notes are on the crystal's structure and ground state.", "r²SCAN can give a metal moments that are too large, or that the real one lacks, and can choose the wrong order."], "values": {"anisotropy_constant_MJ_per_m3": 0.13, "anisotropy_energy_meV_per_magnetic_atom": 0.038, "easy_axis": "c", "hard_axis": "b", "direction_is_clear_of_the_k_point_error": true, "orbital_moments_μB": {"spins along c": {"Fe": 0.022, "Se": 0.003}, "spins along a": {"Fe": 0.018, "Se": 0.001}}}, "structure": {"cell": {"a": 3.247, "b": 4.836, "c": 5.7}, "sites": [["Fe", "2a", 0, 0.2342, 0], ["P", "2a", 0, 0.0539, 0.3605], ["Se", "2a", 0, 0.4332, 0.6214]], "relaxed_in": "r²SCAN", "starting_structure": "a calculated one from the Open Quantum Materials Database"}, "ground_state": {"method": "r²SCAN", "program": "dft", "energy_above_hull_meV_per_atom": 77, "magnetic_order": "antiferromagnetic"}, "notes_on_the_results": {"notes": ["In the calculated order, spins are parallel out to 3.25 Å, and opposed in all of the Fe–Fe pairs at 3.99 Å and in all at 4.17 Å. The real crystal's pattern can be another.", "Spin–orbit coupling is added to the collinear state by second variation. In r²SCAN the spin moments within atomic spheres are Fe ±1.02, Se ±0.05 μB.", "The easiest direction is c. Spins along a cost 0.0376 meV per magnetic atom more, and along b, the hardest, 0.0890. The barrier between the first two is K = 0.134 MJ/m³, to within about 0.014 from the k-points and how they are summed.", "In meV per magnetic atom, the energy along a less that along c is made of +0.045 from spin–orbit coupling in second variation with smearing, +0.002 from removing the smearing and −0.010 from the dipolar fields between the atoms (without a sample's shape). Half the change in each element's spin–orbit energy is Fe +0.020, P +0.005, Se +0.018. That splits what two elements cause together equally between them, and would add up to the first part if second order were exact.", "Orbital moments are means over a site's atoms, projected on orthogonalised (Löwdin) atomic orbitals, in second variation, and positive where parallel to the atom's spin.", "The dipolar part is summed over the spin density of the run without spin–orbit coupling. It leaves out each atom's field on itself, taking an atom to be all the points that lie nearest to it. With touching spheres as the atoms, it would be −0.011 meV per magnetic atom, in place of −0.010.", "In its projected form, r²SCAN sees the spin density only along the direction that is being tested, so a tilt of the spins away from that direction has no exchange field. Symmetry lets the spins cant when they lie along some of these directions. The projected form leaves out the energy of that canting, which can exceed the whole anisotropy, and reverse its sign.", "The finest k-mesh has 13,500 points. The directions' energies are summed on it by tetrahedra, which have no smearing but converge more slowly with the k-mesh. The density, the spin and orbital moments and the elements' shares have a Gaussian smearing of 0.1 eV. The PAW data and the cutoff, of 561 eV, are the defaults of the DFT code.", "The remaining notes are on the crystal's structure and ground state.", "Another structure of this formula, one from OQMD in space group P2_1/c, lies 74 meV per atom below the crystal."]}, "run_times": {"this_property": ["r²SCAN single point (6 atoms, 500 k-points, spin-polarised): 34 s on 4 vCPUs (Intel Xeon).", "NumPy and SciPy, dipolar sum over the spin density: 2 s on 4 vCPUs (Intel Xeon).", "r²SCAN single point with force-theorem magnetic anisotropy, continued from the converged state, 2 runs (6 atoms, 500 k-points, spin-polarised): 6.4 min (4,000-point k-mesh for the non-self-consistent bands) and 16 min (13,500-point k-mesh for the non-self-consistent bands) on 4 vCPUs (Intel Xeon).", "Together these used 94 vCPU-minutes."]}}